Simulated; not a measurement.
{"formula": "ScHfFeNi", "space_group": "P4mm", "property": "a calculation that gave no result", "of": {"calculation": "magnetocrystalline anisotropy", "settings": {"functional": "r2SCAN", "self-consistent": false}}, "method": {"name": "magnetocrystalline anisotropy, for the crystal as relaxed in r²SCAN", "program": "dft"}, "notes": ["The remaining notes are on the crystal's structure and ground state.", "r²SCAN puts the magnetic metals Cr, Fe and Co too low in energy beside many of their compounds, so one that has been made can seem unstable, most of all where that element is among its competing phases.", "A non-collinear magnetic order, of which none was calculated, may be lower.", "r²SCAN can give a metal moments that are too large, or that the real one lacks, and can choose the wrong order."], "caution": "The crystal's structure or ground state is in some doubt; see the notes after the results.", "structure": {"cell": {"a": 3.154, "c": 6.284}, "sites": [["Sc", "1a", 0, 0, 0], ["Hf", "1a", 0, 0, 0.4903], ["Fe", "1b", 0.5, 0.5, 0.2584], ["Ni", "1b", 0.5, 0.5, 0.7383]], "relaxed_in": "r²SCAN", "starting_structure": "a calculated one from the Alexandria database"}, "ground_state": {"method": "r²SCAN", "program": "dft", "energy_above_hull_meV_per_atom": 96, "magnetic_order": "antiferromagnetic"}, "notes_on_the_results": {"notes": ["The anisotropy is not settled, since the spins' response to spin–orbit coupling comes out unstable. An unstable response may be the method's fault, or the calculated collinear order may be no minimum.", "The remaining notes are on the crystal's structure and ground state.", "In its magnetic order, a distortion strains the crystal by up to 0.6%, which is averaged out in the structure that is given."]}, "run_times": {"this_calculation": ["r²SCAN single point with force-theorem magnetic anisotropy, stopped by an error, 3 runs (16 atoms, 144 k-points, spin-polarised): 2.5 to 3.8 min each on 16 vCPUs (AMD EPYC), summing to 9.2 min."]}}